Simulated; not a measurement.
{"formula": "Rb3FeS3", "space_group": "Cmce", "property": "effective masses", "method": {"name": "r²SCAN+rVV10 without spin–orbit coupling or phonons, as the bare bands' conductivity masses, averaged over each edge's carriers at 300 K", "program": "The DFT code and BoltzTraP2 26.3.1"}, "notes": ["A carrier's mass is the harmonic mean over directions.", "The distance to the next band is the least at one k-point, among the states within 0.1 eV of the edge.", "The moments are held in their order, which a real crystal may have lost at 300 K. Another order, even of nearly the same energy, can halve or double a heavy mass.", "Values are capped at 50 mₑ. A heavier mass is only rough, and the interpolation's noise can make it far too light.", "The remaining notes are on the crystal's structure and ground state.", "Without a U, the gap in r²SCAN+rVV10 of a compound with moments on an open d shell can be several times too narrow.", "r²SCAN+rVV10 can choose the wrong magnetic order, or give one to a crystal that really has none."], "caution": "Some of these results are doubtful; see the notes after them.", "values": {"electron_mass_mₑ": "over 50", "electron_masses_by_direction_mₑ": {"along b": 27, "along c": "over 50", "along a": "over 50"}, "electron_density_of_states_mass_mₑ": 14, "effective_density_of_conduction_states_at_300_K_per_cm3": 1.3e+21, "distance_to_the_next_conduction_band_of_its_spin_eV": 0.0, "hole_mass_mₑ": 9.5, "hole_masses_by_direction_mₑ": {"along b": 4.5, "along c": 14, "along a": 41}, "hole_density_of_states_mass_mₑ": 5.9, "effective_density_of_valence_states_at_300_K_per_cm3": 3.6e+20, "distance_to_the_next_valence_band_of_its_spin_eV": 0.0}, "structure": {"cell": {"a": 18.753, "b": 6.902, "c": 12.905}, "sites": [["Rb", "8f", 0, 0.1318, 0.1835], ["Rb", "16g", 0.1774, 0.1479, 0.8745], ["Fe", "8d", 0.4215, 0, 0], ["S", "8f", 0, 0.2199, 0.4326], ["S", "16g", 0.1465, 0.142, 0.6217]], "relaxed_in": "r²SCAN+rVV10", "starting_structure": "a calculated one from the Materials Project"}, "ground_state": {"method": "r²SCAN+rVV10", "program": "dft", "energy_above_hull_meV_per_atom": 0, "magnetic_order": "antiferromagnetic"}, "notes_on_the_results": {"notes": ["Electrons: 26.8 mₑ along b, 180 along c and 300 along a, with a harmonic mean of 65. Their density-of-states mass, with all bands and valleys, is 14.0 mₑ. At the edge's own wavevector, the next band of its spin lies 0.01 eV higher. Among the states within 0.1 eV of the edge, that vertical distance falls to zero.", "The gap of these bands, 1.61 eV, is well under HSE06's, 2.80, but HSE06 can overstate the gaps of such compounds, so either may be the nearer.", "The magnetic cell is twice as large as the crystal's primitive cell. That folds the bands, so the next band can be the same one, brought from another wavevector."], "on_the_method": {"known_error": "We have no test on magnets or on bands as narrow as its electrons' and holes', whose masses depend strongly on the functional, and whose real carriers often hop as small polarons."}}, "run_times": {"this_property": ["r²SCAN+rVV10 single point with band energies, 7 runs (56 atoms, 30 k-points, spin-polarised): from 52 s (bands at 4 k-points) to 7.9 min (bands at 160 k-points) on 16 vCPUs (AMD EPYC), summing to 34 min.", "BoltzTraP2, band interpolation and Boltzmann transport (56 atoms, 64 bands, 42 irreducible k-points): 8 s on 4 vCPUs (AMD EPYC).", "Together these used 9.0 vCPU-hours."]}}